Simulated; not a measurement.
{"formula": "KLaS4", "space_group": "P4/nbm", "property": "band gap", "method": {"name": "HSE06, without phonons or spin–orbit coupling, but for the values that name the coupling", "program": "dft", "known_error": "In our tests on 150 semiconductors to which it gave 1 to 4 eV, HSE06 missed the measured gap by 0.3 eV on average, and was up to about 1 eV too narrow in ionic ones."}, "notes": ["HSE06's band edges were sought on its k-mesh, at points where the ground state's bands lie at or near their edges, and where its own levels pointed to a narrower gap. So a place that symmetry doesn't fix is usually taken from those bands, and is only rough.", "Coordinates of k are in the reciprocal axes of the conventional cell."], "structure": {"origin_choice": 2, "cell": {"a": 6.11, "c": 7.974}, "sites": [["K", "2a", 0.25, 0.25, 0], ["La", "2b", 0.25, 0.25, 0.5], ["S", "8m", 0.1284, 0.8716, 0.2817]], "relaxed_in": "r²SCAN+rVV10", "starting_structure": "a calculated one, made by putting other elements into a structure from the Materials Project or the Crystallography Open Database and relaxing it with the learned potential PET-OMat"}, "values": {"band_gap_eV": 2.28, "gap_type": "indirect", "valence_top_at": "Γ", "conduction_bottom_at": "near k = (0.27, 0.27, 0)", "least_direct_gap_eV": 2.75, "least_direct_gap_at": "near k = (0.27, 0.27, 0)", "band_gap_with_spin_orbit_eV": 2.28}, "ground_state": {"method": "r²SCAN+rVV10", "program": "dft", "energy_above_hull_meV_per_atom": 18, "band_gap_eV": 1.66, "magnetic_order": "none"}, "notes_on_the_results": {"notes": ["Spin–orbit coupling doesn't change the gap in r²SCAN on this structure, and so is taken not to change HSE06's."]}, "run_times": {"this_property": ["HSE06 single point with band energies (12 atoms, 32 k-points, bands at 4 k-points): 19 s on 16 vCPUs (AMD EPYC).", "r²SCAN single point, 2 runs (12 atoms): 9 s (36 k-points) and 9 s (150 k-points) on 4 vCPUs (AMD EPYC).", "r²SCAN single point with band energies, 6 runs (12 atoms, 36 k-points): from 4 s (bands at 10 k-points) to 8 s (bands at 31 k-points) on 4 vCPUs (AMD EPYC), summing to 39 s.", "r²SCAN+SOC single point with band energies (12 atoms, 36 k-points, with a search for the band edges over many further k-points): 16 s on 16 vCPUs (Intel Xeon).", "Together these used 13 vCPU-minutes.", "Of these, the runs added for a study of the band edges with spin–orbit coupling (methods run: r²SCAN, r²SCAN+SOC) used 8.1 vCPU-minutes.", "A calculation may also rest on runs that weren't added for it."]}}